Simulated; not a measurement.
{"formula": "Rb2LiCrCl6", "space_group": "P-3m1", "property": "refractive index and optical absorption", "method": {"name": "r²SCAN+U+rVV10 by independent particles, moved to HSE06's gap, without excitons, local fields, phonons or spin–orbit coupling", "program": "dft", "known_error": "We have no test on magnets, and in our tests on 54 other crystals with direct gaps over 1.2 eV, it missed the refractive index measured below the gap by 3% on average."}, "notes": ["In a magnet one shift for all transitions is crude, and those within an ion's own shell, which colour many such crystals, are missing.", "The onsets share the error of HSE06's gap. In our tests on 44 magnetic insulators of 3d metals, HSE06 missed the measured gap, mostly an edge of absorption, by 0.7 eV on average, and was usually too wide.", "The remaining notes are on the crystal's structure and ground state.", "In our tests on five chlorides and bromides, the gap in r²SCAN with a U was up to 1.5 eV too narrow.", "r²SCAN+U+rVV10 can choose the wrong magnetic order, or give one to a crystal that really has none."], "caution": "Some of these results are doubtful; see the notes after them.", "values": {"refractive_index_at_long_wavelengths": 1.76, "electronic_permittivity": 3.09, "refractive_index_at_589_nm": 1.79, "refractive_index_at_589_nm_by_polarisation": {"across c": 1.79, "along c": 1.8}, "birefringence_at_long_wavelengths": 0.006, "birefringence_at_589_nm": 0.006, "abbe_number": 30, "onset_of_direct_absorption_at_1_per_μm_eV": 4.36, "onset_above_band_gap_eV": 0.23, "onset_of_direct_absorption_at_10_per_μm_eV": 4.63, "direct_absorption_at_589_nm_per_μm": 0, "efficiency_of_an_ideal_solar_cell_0.5_μm_thick_by_direct_absorption_percent": 0.0}, "structure": {"cell": {"a": 6.897, "c": 5.929}, "sites": [["Rb", "2d", "1/3", "2/3", 0.2567], ["Li", "1a", 0, 0, 0], ["Cr", "1b", 0, 0, 0.5], ["Cl", "6i", 0.1602, 0.8398, 0.7326]], "relaxed_in": "r²SCAN+U+rVV10 (U = 1 eV on Cr)", "starting_structure": "a calculated one, made by putting other elements into a structure from the Materials Project or the Crystallography Open Database and relaxing it with the learned potential PET-OMat"}, "ground_state": {"method": "r²SCAN+U+rVV10", "program": "dft", "energy_above_hull_meV_per_atom": 0, "magnetic_order": "antiferromagnetic"}, "notes_on_the_results": {"notes": ["Every transition is moved up by 1.13 eV, which makes the least direct gap 4.20 eV, as in HSE06. The band gap in HSE06 is 4.12 eV, and without phonons nothing is absorbed between the two.", "The transition across r²SCAN+U+rVV10's least direct gap is forbidden or nearly so: its Kane energy 2|p|²/m is under 0.01 eV. The first transition at that point whose mean Kane energy is 1 eV or more lies 2.22 eV higher.", "Some polarisation reaches 1 per μm at 4.31 eV, and at 4.40 eV all of them do, a spread of 0.08 eV. By axis, it is first reached at 4.35 eV across c and 4.38 eV along c.", "Up to 11 eV, the mean ε₂, smoothed by 0.1 eV, has peaks of 1.8 at 4.8 eV, 3.3 at 6.5 eV and 1.9 at 8.1 eV.", "The order of its spins splits polarisations that the given structure makes alike, so the spread of the onsets is unsure, and the birefringence may owe something to that order."]}, "run_times": {"this_property": ["HSE06 single point with band energies (20 atoms, 16 k-points, bands at 5 k-points, spin-polarised): 3.0 min on 16 vCPUs (Intel Xeon).", "r²SCAN+U+rVV10 single point with independent-particle optics (20 atoms, 144 k-points, 177 bands, k·p interpolation between the k-points, spin-polarised): 2.9 min on 16 vCPUs (Intel Xeon).", "r²SCAN+U+rVV10 single point with independent-particle optics (20 atoms, 144 k-points, 1 k-point for the optics, 50 empty bands, spin-polarised): 3.9 min on 16 vCPUs (Intel Xeon).", "Together these used 2.6 vCPU-hours."]}}